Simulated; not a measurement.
{"formula": "Ba6BiB3S12", "space_group": "P2_1/c", "property": "relaxed structure and ground state", "method": {"name": "revPBE+D3", "program": "dft", "in_general": "The crystal is relaxed with density functional theory in a plane-wave PAW code, using revPBE+D3, with spin. That is revPBE, a GGA functional, with the D3(BJ) correction for dispersion forces. DFT starts from a learned potential's guess (PET-MAD or PET-OMat) where that lies near the starting structure, and from the starting structure too where the guess goes far. A few collinear magnetic orders are tried wherever a moment survives, and the relaxation keeps the starting symmetry unless such an order lowers it. All this is at 0 K, for perfectly ordered crystals, without zero-point energy, spin–orbit coupling or a Hubbard U.", "caveats": ["Spin–orbit coupling, which is left out, may narrow this gap. In our tests on 266 insulators with bismuth, pooled over methods from PBE and r²SCAN to hybrids and G₀W₀, it took 0.45 eV off the gap in the median, and up to 1.7."]}, "values": {"volume_Å3_per_atom": 24.75, "density_g_per_cm3": 4.42, "formation_energy_eV_per_atom": -1.517, "band_gap_eV": 2.52, "least_direct_gap_eV": 2.52, "magnetic_order": "none"}, "structure": {"cell": {"a": 12.824, "b": 21.001, "c": 8.248, "beta": 101.34}, "sites": [["Ba", "4e", 0.0119, 0.1576, 0.3692], ["Ba", "4e", 0.1075, 0.633, 0.6589], ["Ba", "4e", 0.2636, 0.0825, 0.066], ["Ba", "4e", 0.2703, 0.0124, 0.5527], ["Ba", "4e", 0.3683, 0.6378, 0.4069], ["Ba", "4e", 0.4855, 0.6667, 0.9721], ["Bi", "4e", 0.2604, 0.2418, 0.7438], ["B", "4e", 0.0576, 0.0064, 0.7705], ["B", "4e", 0.2367, 0.7204, 0.0293], ["B", "4e", 0.4711, 0.5318, 0.7338], ["S", "4e", 0.079, 0.0184, 0.2399], ["S", "4e", 0.0945, 0.0862, 0.7112], ["S", "4e", 0.1108, 0.2059, 0.0224], ["S", "4e", 0.1341, 0.7372, 0.3904], ["S", "4e", 0.1661, 0.5478, 0.3512], ["S", "4e", 0.2278, 0.6342, 0.0341], ["S", "4e", 0.2631, 0.1536, 0.4271], ["S", "4e", 0.3359, 0.558, 0.7332], ["S", "4e", 0.3476, 0.7403, 0.6634], ["S", "4e", 0.4083, 0.2062, 0.1109], ["S", "4e", 0.4332, 0.089, 0.8176], ["S", "4e", 0.4952, 0.5497, 0.2044]], "relaxed_in": "revPBE+D3", "starting_structure": "a measured one from the Crystallography Open Database", "before_relaxation": {"space_group": "P2_1/c", "cell": {"a": 12.946, "b": 21.17, "c": 8.421, "beta": 101.69}, "sites": [["Ba", "4e", 0.0121, 0.1581, 0.3697], ["Ba", "4e", 0.1096, 0.6322, 0.659], ["Ba", "4e", 0.2637, 0.0824, 0.0614], ["Ba", "4e", 0.2684, 0.012, 0.5496], ["Ba", "4e", 0.369, 0.6377, 0.4052], ["Ba", "4e", 0.4862, 0.6665, 0.9697], ["Bi", "4e", 0.26, 0.247, 0.738], ["B", "4e", 0.057, 0.0057, 0.7698], ["B", "4e", 0.2371, 0.7207, 0.0279], ["B", "4e", 0.472, 0.5306, 0.7349], ["S", "4e", 0.0785, 0.0187, 0.2383], ["S", "4e", 0.0923, 0.0848, 0.7096], ["S", "4e", 0.1096, 0.2049, 0.0266], ["S", "4e", 0.135, 0.7372, 0.3934], ["S", "4e", 0.1645, 0.5486, 0.3459], ["S", "4e", 0.2303, 0.6353, 0.0316], ["S", "4e", 0.2629, 0.1525, 0.4189], ["S", "4e", 0.3371, 0.5563, 0.7297], ["S", "4e", 0.3468, 0.74, 0.659], ["S", "4e", 0.4086, 0.206, 0.1158], ["S", "4e", 0.4334, 0.0874, 0.8146], ["S", "4e", 0.4934, 0.5497, 0.2036]]}}, "measured": ["The calculation began from the structure of COD 4342933 (Li et al., Inorganic Chemistry, 2015, doi:10.1021/acs.inorgchem.5b00189)."], "notes_on_the_results": {"notes": ["Relaxed Ba₆BiB₃S₁₂: space group P2_1/c, 88 atoms in the primitive cell, 24.75 Å³ per atom, 4.42 g/cm³", "Neighbours: Ba1 has 9 S at 3.05 to 3.71 Å. Ba2 has 9 S (8 at 3.15 to 3.31 and 1 at 3.81 Å) [1 more S at 4.39 Å]. Ba3 and Ba6 have 9 S at 3.10 to 3.54 Å. Ba4 has 8 S at 3.13 to 3.28 Å [1 more S at 4.08 Å]. Ba5 has 9 S at 3.06 to 3.64 Å. Bi has 6 S (3 at 2.61 to 2.66 and 3 at 3.21 to 3.36 Å) [BiS₃ trigonal pyramid; 2 more S at 3.88 Å]. B1, B2 and B3 have 3 S at 1.80 to 1.83 Å. S1, S2, S11 and S12 have 1 B at 1.81 to 1.83 Å and 4 Ba at 3.10 to 3.36 Å. S3, S7 and S10 have 2 Bi (1 at 2.61 to 2.66 and 1 at 3.21 to 3.36 Å) and 4 Ba at 3.13 to 3.54 Å. S4, S5, S6 and S8 have 1 B at 1.80 to 1.82 Å and 5 Ba at 3.05 to 3.71 Å. S9 has 1 B at 1.82 Å and 5 Ba (4 at 3.06 to 3.25 and 1 at 3.81 Å). The shortest Ba–B distance is 3.43 Å and Ba–Bi 3.97 Å.", "DFT ends in this structure both from the starting structure and from a learned potential's guess.", "Formation energy: −1.517 eV per atom, from bcc Ba (space group Im-3m), rhombohedral Bi (space group R-3m), α-rhombohedral B (space group R-3m) and orthorhombic S₈ (space group Fddd).", "Magnetism: no moments survive from a start with parallel spins.", "Band gap (revPBE+D3): 2.52 eV, direct, at a point near k = (0.05, 0, −0.1). The valence bands are as high at a point near k = (0.09, 0, −0.27), to within 0.01 eV. Spin–orbit coupling, which is left out, may narrow this gap. In our tests on 266 insulators with bismuth, pooled over methods from PBE and r²SCAN to hybrids and G₀W₀, it took 0.45 eV off the gap in the median, and up to 1.7. Here k is in the reciprocal axes of the conventional cell."]}, "run_times": {"this_calculation": ["The learned potential PET-MAD, first guess at the structure, which DFT may not use (88 atoms): 37 s on 4 vCPUs (AMD EPYC).", "revPBE+D3 single point, 3 runs (88 atoms): from 32 s (6 k-points, spin-polarised) to 77 s (24 k-points) on 16 vCPUs, summing to 2.5 min.", "revPBE+D3 relaxation, 2 runs (88 atoms): 36 s (4 k-points, 5 steps) and 48 s (6 k-points, 9 steps) on 16 vCPUs.", "revPBE+D3 single point with band energies, 4 runs (88 atoms, 6 k-points): from 31 s (bands at 10 k-points) to 3.3 min (bands at 47 k-points) on 16 vCPUs, summing to 6.6 min.", "s-dftd3, D3 dispersion energies at several volumes (88 atoms): 2 s on 4 vCPUs (AMD EPYC).", "Together these used 2.9 vCPU-hours."]}}